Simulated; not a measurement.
{"material": "amorphous SiO₂/largely crystalline HfO₂ with an oxide layer of Pa, at 3.6×10¹⁴ cations/cm²", "family": "thinner and thicker dipole layers between amorphous silica and largely crystalline hafnia", "design": {"dopant": "Pa", "codopant": null, "share": 50, "cations": 4}, "added_cations_1e14_per_cm2": {"Pa": 3.63}, "method": "Learned potentials made this structure. NEP89 quenched the two films, and PET-MAD relaxed them, and then, with every mass set to 25 u, melted the middle of the stack at 5000 K, held it at 3200 K for 4.5 ps, cooled it to 1400 K in 9 ps and then to 100 K, and relaxed it. r²SCAN in our DFT code at 500 eV (PAW, Γ point, dipole correction) then relaxed it for up to 12 steps, towards 0.12 eV/Å. Atoms tagged 0 stayed where the potentials put them, and those tagged 2 moved as one body. The undoped stacks' and crystalline oxides' values were calculated beforehand in our DFT code, with the same PAW files. A threshold shift is the vacuum step of a blank, which is the same stack with a layer of HfO₂, less this stack's. The blank's layer has as many cations as this one. What HSE06 adds to the blank is taken from a blank with eight. No cell was tested for whether bonds still join the silica to the hafnia.", "check_against_measurements": {"summary": "At these doses this method failed its check, on La, Al and Y. With 4 cations their shifts from the blank were 0.165 V off (root mean square), where predicting no shift gives 0.166, and with 12 they were 0.37 V off, against 0.29. From the stack with no layer, which wasn't the check's zero, they were 0.05 and 0.20 V off. At both doses the three came out in the measured order, and differences between them were 0.04 and 0.31 V off, against 0.26 and 0.47 for predicting none. The measured values were interpolated or scaled from other doses. The other elements, and the gap, thickness and energy, are unchecked.", "properties": {}}, "limits": "There is no silicon channel, gate metal or fixed charge, and the layer was put at the interface by hand. The potentials have no explicit long-range electrostatics. PET-MAD's energies favour large dipoles more than r²SCAN's do, so it probably exaggerates differences between layers. The slab's free faces can set its gap. The melt's height is fixed by an assumed volume for each oxide, which the added thickness mostly repeats.", "zero_of_the_shifts": "The blank only adds HfO₂ to HfO₂, which should shift nothing, yet its vacuum step lies 0.21 ± 0.05 V from that of the stack with no layer, for an unknown cause. So the zero of these shifts is unsure by about that much, and those from the blank were mostly more negative than the measured ones.", "cells": 126, "threshold_shift_V": {"mean": -0.233, "standard_error": 0.067}, "added_thickness_angstrom": {"mean": 1.673, "standard_error": 0.022}, "slab_gap_r2SCAN_plus_HSE06_opening_eV": {"mean": 4.112, "standard_error": 0.046}, "energy_per_cation_from_crystalline_oxide_eV": {"mean": 0.209, "standard_error": 0.062}, "single_cells_shifts_V": [-0.9, -0.3, -0.32, 0.24, 0.15, 0.76, 0.39, 1.14, -0.89, -1.05, -0.39, 0.48, -1.38, -1.52, -0.86, 0.18, 1.23, -1.19, -0.15, -0.54, 0.36, -0.29, -1.49, -0.14, 1.08, -0.35, -0.04, -1.17, -1.38, -0.66, -1.01, -0.16, -0.84, -0.0, -0.53, 0.2, -0.24, 0.78, -0.04, -2.04, 0.03, -0.72, 0.63, -0.89, 1.33, 0.24, -0.93, 0.45, -1.49, 1.27, -0.85, -1.38, -1.55, -0.4, 0.61, -1.28, -1.35, 0.54, -0.9, -0.37, 0.18, 0.14, 0.13, -0.41, 0.46, -0.58, -0.4, -0.16, 0.48, 0.01, 0.35, -0.04, 1.41, -0.58, 0.61, 0.28, -1.47, -0.8, -0.47, -1.2, 0.47, -0.34, -0.26, 0.76, 0.0, -0.27, -0.18, 0.35, 0.18, 0.3, 1.36, -0.78, -0.94, 1.46, -0.53, -0.28, -0.4, -0.86, -0.66, -0.03, -0.78, -0.03, 1.33, 0.03, -0.91, 0.2, -0.73, 0.26, 0.12, -1.09, -0.98, -0.65, -0.96, 0.39, 0.7, -0.46, -1.34, -0.26, -1.39, 0.23, -0.35, -0.09, -0.5, -0.57, 0.75, 0.29], "report": "Means over 126 cells, each ± its standard error. Learned potentials melted, quenched and relaxed them, and r²SCAN relaxed their middles further.\nLeft out: 2 because the gap was under 0.2 eV.\nThreshold shift from the blank: −0.23 ± 0.07 V. Single cells scatter by 0.75 V, with quartiles of −0.83, −0.27 and +0.26 V.\nThat is a dipole of −0.17 ± 0.05 D for each added cation, counted positive where the hafnia's side is positive.\nFrom the stack with no layer, the shift would be −0.03 ± 0.06 V. At this dose that zero came nearer the measurements, on the three elements that were compared.\nFormal ionic charges on the same atoms, with no electronic screening, would give −0.90 ± 0.35 V from the blank.\nIn 4 of the cells, HSE06 at fixed atoms moves the shift by −0.04 ± 0.03 V. That isn't included.\nNo measured shift was compared for Pa.\nPa: effective coordination number 5.2, with Pa–O bonds of 2.16 Å. Of its oxygens, 32% also bind Si and 68% Hf. Its depths have a standard deviation of 1.7 Å.\nAgainst the stack with no layer, Si–O–Si bridges change by −1.7 ± 0.2 a cell, and oxygens on just one Si by +3.5 ± 0.3. Against the blank, whose HfO₂ itself opens about two bridges, they change by −0.2 ± 0.2 and +0.5 ± 0.4.\nThickness added to the stack with no layer: +1.67 ± 0.02 Å. The melt was held 1.64 Å taller, by an assumed 45.3 Å³ for each added cation with its oxygen, so this thickness mostly repeats an input.\nGap of the whole slab: 4.11 ± 0.05 eV, against 5.13 in the blank. It is r²SCAN's mean of 2.74 eV, plus the 1.37 eV that HSE06 adds in 4 of the cells.\nIn r²SCAN the highest filled state lies 93% on O, with 39% in the two unmelted outer layers. In r²SCAN the lowest empty state lies 87% on Pa, 11% on O, with 1% in the two unmelted outer layers. A state's shares are as our DFT code divides it among the atoms, and another division would give other shares.\nEnergy to take in a cation from Pa₂O₅ (space group 15, relaxed in r²SCAN in VASP): +0.21 ± 0.06 eV. It includes what the fast quench leaves in the glass.\nThe blank's layer has as many cations as this one. What HSE06 adds to the blank is taken from a blank with eight. No cell was tested for whether bonds still join the silica to the hafnia.\nr²SCAN's root mean square force on the melted atoms was 0.30 eV/Å before it relaxed them. The largest force left in a cell has a median of 0.10 eV/Å, and is at most 3.24.", "run_times": ["melt and quench of 2 cells with the learned potential PET-MAD, 64 runs (158 atoms): 2,570 to 5,644 s each on 4 vCPUs (AMD EPYC, Intel Xeon).", "r²SCAN relaxation in our DFT code, 128 runs (158 atoms): 248 to 4,506 s each on 16 vCPUs (AMD EPYC, Intel Xeon).", "HSE06 single point in our DFT code, 4 runs (158 atoms): 393 to 903 s each on 16 vCPUs (AMD EPYC, Intel Xeon)."]}